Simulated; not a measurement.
{"formula": "YScAsTe", "space_group": "R3m", "property": "orbital make-up of the electronic states", "method": {"name": "r²SCAN+rVV10, with Löwdin's projections of the states", "program": "our DFT code", "known_error": "In our tests on 61 crystals, our DFT code and VASP agreed within 0.05 eV on a centre and 1 point on a share nine times in ten, but another choice of orbitals often changes a share by 10 to 60% of itself, and typically moves a centre by 0.1 eV, or by 0.3 for an early metal's d and 0.7 for a metal's p."}, "notes": ["Our DFT code projects the states on free atoms' orbitals, made orthogonal by Löwdin's method, and our own script averages over energy, so counts and shares are approximate.", "A shell's centre is the mean energy of the middle 80% of its filled states, over all its element's atoms, and its marks are the means around their 10% and 90% points. Its count includes its share of the bonds, so a formally empty shell has one too.", "Energies are from the Fermi level, and states are counted down to −17 eV. A shell may have gaps between its marks, so its centre is a mean and needn't be a level. Weight in a distant band can pull a mark far out, and the centre too.", "Densities of states are of both spins, and are converged to about 5%, except beside narrow peaks and in dips. Those at the Fermi level are averaged over about 0.1 eV, so beside a steep edge they take in its tail.", "The rest of the states lies in shells that aren't named, such as most elements' outer s, or in no orbital, as between the atoms. Most metals' empty p shells aren't projected on, so their neighbours' counts and shares take in part of that weight.", "The d shells of Y and Sc are wide enough to take in part of the neighbours' states, so their weight in the filled states and at the Fermi level can be too high.", "These states are calculated without spin–orbit coupling, which would split Te 5p."], "structure": {"cell": {"a": 4.024, "c": 21.118}, "sites": [["Y", "3a", 0, 0, 0], ["Sc", "3a", 0, 0, 0.1899], ["As", "3a", 0, 0, 0.5873], ["Te", "3a", 0, 0, 0.7664]], "relaxed_in": "r²SCAN+rVV10", "starting_structure": "a calculated one from the Alexandria database"}, "values": {"filled_shells": {"Y 4d": {"electrons_per_atom": 2.1, "centre_eV": null, "lower_mark_eV": null, "upper_mark_eV": -0.2}, "Sc 3d": {"electrons_per_atom": 1.8, "centre_eV": -2.74, "lower_mark_eV": null, "upper_mark_eV": -0.2}, "As 4s": {"electrons_per_atom": 1.5, "centre_eV": -11.23, "lower_mark_eV": -11.6, "upper_mark_eV": -10.6}, "As 4p": {"electrons_per_atom": 4.0, "centre_eV": -3.17, "lower_mark_eV": -4.8, "upper_mark_eV": -2.2}, "Te 5s": {"electrons_per_atom": 1.7, "centre_eV": -12.03, "lower_mark_eV": -12.6, "upper_mark_eV": -11.0}, "Te 5p": {"electrons_per_atom": 4.6, "centre_eV": -3.65, "lower_mark_eV": -5.1, "upper_mark_eV": -2.1}}, "states_at_the_fermi_level_per_eV_per_atom": 0.53, "mean_states_per_eV_per_atom_in_ranges_from_the_fermi_level": {"−1.5 to 0 eV": 0.18, "−0.3 to 0 eV": 0.52, "0 to 0.3 eV": 0.53, "0 to 1.5 eV": 0.6}, "shares_at_the_fermi_level_percent": {"Y 4d": 50, "Sc 3d": 36, "As 4p": 3, "Te 5p": 2, "the rest": 9}, "states_at_the_fermi_level_per_eV_per_atom_of_its_element": {"Y 4d": 1.07, "Sc 3d": 0.77, "As 4s": 0.003, "As 4p": 0.055, "Te 5s": 0.004, "Te 5p": 0.05}}, "ground_state": {"method": "r²SCAN+rVV10", "program": "our DFT code", "energy_above_hull_meV_per_atom": 64, "magnetic_order": "none"}, "notes_on_the_results": {"notes": ["Part of Y 4d lies far down, among the s bands, which pull its lower mark down to −9.0 eV, and can pull its centre too, which comes out at −3.00 eV, so neither is given as a value.", "Part of Sc 3d lies far down, among the s bands, which pull its lower mark down to −7.3 eV, so that isn't given as a value.", "Within 1.5 eV of the Fermi level the density of states, per eV and atom and averaged over about 0.1 eV, is highest (1.24) at +1.30 eV. Unaveraged, it is under 0.002, as in a gap or a very light band, from about −1.13 to −0.88 eV."]}, "run_times": {"this_property": ["Our DFT code, r²SCAN+rVV10 single point with density of states (4 atoms, 10×10×10 k-mesh, 19×19×19 k-mesh for the density of states): 30 s on 16 vCPUs (AMD EPYC)."]}}